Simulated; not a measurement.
{"formula": "BaNd2ZnO5", "space_group": "I4/mcm", "property": "the electronic and static permittivities, Born charges and optical vibrations at Γ", "method": {"name": "the dielectric response, starting from the crystal as relaxed in revPBE+D3", "program": "our DFT code", "run_in": "revPBE+D3", "as_run": ["Our DFT code calculated the response to a field and the vibrations at Γ by perturbation theory in revPBE+D3, for the relaxed crystal. The k-mesh may be coarse for the vibrations. It wasn't refined further, since a small error in their forces would change the static permittivity by under 4%."], "by_quantity": ["birefringence: revPBE+D3, of the electrons alone, at long wavelengths; in size", "refractive index: revPBE+D3, of the electrons alone, at long wavelengths"], "in_general": "Perturbation theory gives the electronic permittivity and, except in most magnets, the Born charges. Where it can't take the ground state's functional, another stands in. Harmonic vibrations give the ions' part. Against measurements, r²SCAN's electronic permittivity was typically 5% off (HSE06's 2%), at worst 31% high or 66% low, and the top frequency 3%. Across 120 crystals, r²SCAN's static permittivity was typically 4% off below 20, and 21% above. Our DFT code gives the electrons' response and force constants. A repeat uses VASP. Our own scripts take slopes where runs give only forces or Berry phases, impose symmetry and sum rules, find the modes, and apply Gonze and Lee's formulas.", "caveats": ["Our PAW files hold the 4f electrons of Nd in the core, as those of a trivalent ion, so its 4f moments and levels are left out unless a method treats that shell by name."]}, "notes": ["Our DFT code calculated the response to a field and the vibrations at Γ by perturbation theory in revPBE+D3, for the relaxed crystal. The k-mesh may be coarse for the vibrations. It wasn't refined further, since a small error in their forces would change the static permittivity by under 4%."], "values": {"electronic_permittivity": 4.79, "static_permittivity": 27.3, "refractive_index": 2.189, "birefringence": 0.021, "lowest_optical_vibration_at_Γ_in_cm⁻¹": 74, "highest_vibration_at_Γ_without_the_longitudinal_shift_in_cm⁻¹": 638, "highest_vibration_at_Γ_with_the_longitudinal_shift_in_cm⁻¹": 647}, "structure": {"cell": {"a": 6.766, "c": 11.596}, "sites": [["Ba", "4a", 0, 0, 0.25], ["Nd", "8h", 0.1727, 0.6727, 0], ["Zn", "4b", 0, 0.5, 0.25], ["O", "4c", 0, 0, 0], ["O", "16l", 0.1459, 0.6459, 0.3685]], "relaxed_in": "revPBE+D3", "starting_structure": "a measured one from the Crystallography Open Database"}, "notes_on_the_results": {"notes": ["Electronic permittivity ε∞, with the ions held: 4.82 in the plane of a and b and 4.73 along c, with a mean of 4.79. Well below the gap and above the vibrations, the mean gives a refractive index of 2.189, and the birefringence is 0.021, with the lower index for a field along c.", "Born charges in e, as means over directions: Ba +2.76 (principal values +2.57, +2.57 and +3.14), Nd +4.01 (principal values +3.53, +4.01 and +4.47), Zn +2.02 (principal values +1.70, +1.70 and +2.66), O1 −2.67 (principal values −3.00, −3.00 and −2.02), O2 −2.53 (principal values −3.09, −2.29 and −2.22).", "Static permittivity, with the ions free and the cell held: 28.0 in the plane of a and b and 26.0 along c, with a mean of 27.3. Of the 22.6 that the ions add to the mean, 9.75 comes from the vibration at 174 cm⁻¹ (kinetic energy 64% O and 33% Nd), 3.22 from that at 103 cm⁻¹ (71% Ba and 13% O) and 2.19 from that at 198 cm⁻¹ (75% O and 20% Nd). The lowest vibration that adds 0.1 or more is at 98 cm⁻¹ (68% Ba and 29% Nd), and adds 0.52. The polar vibrations' mean frequency, weighted by what each adds and taken over inverse squares, is 158 cm⁻¹.", "Optical vibrations at Γ, without the longitudinal shift, run from 74 to 638 cm⁻¹, and number 51. The lowest one's kinetic energy is 77% Ba and 20% Nd, and the highest one's 99% O. With the field that a long polar wave brings, the highest frequency in any direction is 647 cm⁻¹, and that vibration's kinetic energy is 88% O."]}, "run_times": {"this_calculation": ["Our DFT code, revPBE+D3 DFPT Γ-point phonons, permittivity and Born charges with their ground state (18 atoms, 32 k-points, 64-point k-mesh for the field's response in a reduced basis): 73 s on 16 vCPUs (AMD EPYC)."]}}